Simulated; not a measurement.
{"formula": "Ta2WS6", "space_group": "C2/m", "property": "one free layer's structure and bands, and the energy to peel it off the crystal", "method": {"name": "r²SCAN+rVV10", "program": "dft", "known_error": "In our tests its exfoliation energies lay within the wide scatter of measurements for three crystals and 35% under the one measurement for a fourth, and of gapless layers only graphene has been compared, whose work function it put 0.3 eV too low."}, "notes": ["The layer's values leave out spin–orbit coupling.", "The shortest contact between the crystal's layers is S–S.", "The layer was relaxed with about 14 Å of vacuum between its images, keeping its symmetry, and wasn't tested for distortions or unstable vibrations. Its cell is converged to about 0.3% by its stress, with any steps made between relaxations in fixed cells.", "The space group and the ground state are the bulk crystal's, as are the sizes of the errors in the later notes, though their warnings about the method hold for the layer too."], "caution": "Some of these results are doubtful; see the notes after them.", "values": {"exfoliation_energy_meV_per_Å2": 22.6, "exfoliation_energy_meV_per_atom": 73, "exfoliation_energy_from_a_better_stacking_meV_per_Å2": 23.9, "layer_band_gap_eV": 0.0, "layer_band_overlap_eV": 0.12, "layer_work_function_eV": 5.58, "layer_magnetic_order": "none", "layer_thickness_between_outermost_nuclei_Å": 3.23, "layer_strain_when_freed_percent": {"least": 0.0, "greatest": 0.3}, "layer_spacing_in_the_crystal_Å": 6.08, "shortest_contact_between_layers_Å": 3.5}, "structure": {"free_layer": {"layer_group_in_its_standard_setting": "c2/m11", "cell": {"a": 3.371, "b": 8.761, "gamma": 101.09}, "columns": ["element", "x", "y", "height_Å"], "atoms": [["Ta", 0.3504, 0.7008, -0.018], ["Ta", 0.6496, 0.2992, 0.018], ["W", 0.0, 0.0, 0.0], ["S", 0.8887, 0.7773, -1.613], ["S", 0.5481, 0.0961, -1.584], ["S", 0.2197, 0.4395, -1.335], ["S", 0.7803, 0.5605, 1.335], ["S", 0.4519, 0.9039, 1.584], ["S", 0.1113, 0.2227, 1.613]], "relaxed_in": "r²SCAN+rVV10"}, "bulk_crystal": {"cell": {"a": 15.61, "b": 3.361, "c": 7.114, "beta": 109.8}, "sites": [["Ta", "4i", 0.3499, 0, 0.7013], ["W", "2a", 0, 0, 0], ["S", "4i", 0.1676, 0, 0.0716], ["S", "4i", 0.1724, 0, 0.5669], ["S", "4i", 0.4919, 0, 0.2453]], "relaxed_in": "r²SCAN+rVV10", "starting_structure": "a calculated one from the Alexandria database"}}, "ground_state": {"method": "r²SCAN+rVV10", "program": "dft", "energy_above_hull_meV_per_atom": 84, "magnetic_order": "none"}, "notes_on_the_results": {"notes": ["By an estimate from runs of rigid layers, the crystal would gain 1.3 meV/Å² by sliding its layers to another stacking.", "The layer's bands overlap only slightly, and the method makes gaps too narrow, so the real layer may have one."]}, "run_times": {"this_property": ["r²SCAN+rVV10 single point, 13 runs (9 atoms): from 12 s (119 k-points, cell with vacuum) to 33 s (1,309 k-points) on 16 vCPUs (AMD EPYC), summing to 4.8 min.", "r²SCAN+rVV10 relaxation in a fixed cell, 4 runs (9 atoms, 119 k-points, cell with vacuum): from 16 s (5 steps) to 22 s (6 steps) on 16 vCPUs (AMD EPYC), summing to 74 s.", "r²SCAN+rVV10 single point with band energies, 3 runs (9 atoms, 119 k-points, cell with vacuum): from 16 s (bands at 61 k-points) to 23 s (bands at 60 k-points) on 16 vCPUs (AMD EPYC), summing to 61 s.", "Together these used 1.9 vCPU-hours."]}}